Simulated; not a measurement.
{"formula": "Zr2TaRu5Si2", "space_group": "P4/mbm", "property": "dilute substitutional solute", "of": {"solute": "Ba"}, "method": {"name": "r²SCAN supercell, relaxed in a fixed cell and corrected for its strain", "program": "dft", "known_error": "In pure non-magnetic metals, plain r²SCAN missed 22 measured heats of solution by 0.13 eV on average and up to 0.5, 32 changes of volume by 0.6 Å³ and up to 3.8, with transition metals' the worst, and 18 bindings with a vacancy by 0.07 eV and up to 0.2, and all three heats at saturation were 0.3 to 0.7 eV too high; no compound was checked."}, "notes": ["One atom of Ba took the place of one of Zr or Ta or Si or Ru in a supercell of 60 atoms that repeats every 9.7 Å, and the atoms were relaxed in the fixed cell. Each of five unlike sites was calculated.", "An element's sites are numbered in the order in which the structure lists them.", "The values leave out spin–orbit coupling."], "values": {"replaces": "Zr", "heat_of_solution_from_its_element_eV": 2.51, "chemical_potential_of_the_replaced_atom_for_that_heat_from_its_element_eV": -1.6, "heat_of_solution_at_saturation_eV": 2.83, "change_of_volume_Å3_per_solute_atom": 12.0}, "structure": {"cell": {"a": 9.71, "c": 3.272}, "sites": [["Zr", "4g", 0.1734, 0.6734, 0], ["Ta", "2a", 0, 0, 0], ["Ru", "2c", 0, 0.5, 0.5], ["Ru", "8j", 0.0701, 0.2088, 0.5], ["Si", "4g", 0.3757, 0.8757, 0]], "relaxed_in": "r²SCAN", "starting_structure": "a calculated one from the Alexandria database"}, "ground_state": {"method": "r²SCAN", "program": "dft", "energy_above_hull_meV_per_atom": 0, "magnetic_order": "none"}, "notes_on_the_results": {"notes": ["Its heat of solution on Zr is 2.51 eV, counted from bcc Ba (space group Im-3m). That is for the growth of the host that favours the solute most, with a chemical potential, counted from the element at 0 K, of −1.60 eV for Zr, in equilibrium with solid Ta₂Ru₅Si (structure by analogy), solid ZrRuSi (structure by analogy) and solid ZrRu₄Si₂ (structure by analogy). The heat would be 2.88 eV on Ta, 6.48 eV on Si, 6.68 eV on Ru2 and 8.84 eV on Ru1, in the growth that favours each. So those differences needn't be site preferences. The Ba prefers the site of Zr to that of Ta by 0.61 eV where the host is grown poorest in Zr, the site of Zr to that of Ta by 0.30 eV where it is poorest in Ta or Si, and the site of Zr to that of Ta by 0.47 eV where it is poorest in Ru. At saturation the heat on Zr is 2.83 eV, with chemical potentials, counted from the elements at 0 K, of −0.05 eV for Ba and −1.34 eV for Zr, in equilibrium with solid Ta₃Ru₅ (structure by analogy), solid Ta₂Ru₅Si (structure by analogy), solid Zr₃Ru₅Si₂ from Alexandria and solid BaRuSi from OQMD. That heat depends on how stable solid Ta₃Ru₅, solid Ta₂Ru₅Si, solid Zr₃Ru₅Si₂ and solid BaRuSi really are, for which only a predicted structure was used. The higher the heat at saturation, the less dissolves.", "With the Ba on Zr, relaxing moves the nearest atoms: 3 Si by 0.05 to 0.29 Å outwards; 10 Ru by 0.10 Å outwards on average; 2 Zr by 0.02 Å outwards. The Ba ends 0.09 Å off the site, and as nearest neighbours has 3 Si at 2.98 to 3.05 Å, 10 Ru at 3.07 to 3.20 Å and 2 Zr at 3.30 Å. By the cell's stress and the host's bulk modulus, each atom of Ba would swell the crystal by 12.0 Å³, or 78% of a mean atom's volume. For the fixed cell's strain, 0.07 eV has been taken off its energy there. For a large misfit, larger cells changed the heats by up to 0.2 eV in our three tests, and may change them by more. This state has no moments, and no run started with one on the solute.", "On Ta the Ba would change the volume by +15.1 Å³, and has 8 Ru at 2.85 Å and 2 Ta at 3.35 Å. On Si it would change the volume by +20.3 Å³, and has 6 Ru at 2.62 to 2.74 Å and 1 Zr at 2.65 Å. On Ru2 it would change the volume by +19.3 Å³, ends 0.65 Å off the site, and has 2 Ta at 2.68 to 2.83 Å, 1 Ru at 2.74 Å, 2 Si at 2.77 to 2.80 Å and 2 Zr at 2.85 to 3.01 Å. On Ru1 it would change the volume by +19.5 Å³, ends 1.10 Å off the site, and has 2 Zr at 2.60 Å, 2 Ru at 2.62 Å and 4 Si at 2.79 Å.", "No site between the atoms was calculated. Each cell was relaxed again after the Ba had been pushed 0.3 Å off its place, so that no symmetry could hold it. That lowered the cell's energy by 0.10 eV for the lone Ba on Ru2 and 1.53 eV for the lone Ba on Ru1, and the results above are for those forms. A lower form may still have been missed. Zero-point motion and the entropy of vibrations are left out."]}, "run_times": {"this_property": ["Choice of a supercell: 4 s on 16 vCPUs (AMD EPYC).", "r²SCAN single point, 15 runs: from 8 s (20 atoms, 450 k-points) to 21 min (60 atoms, 150 k-points, spin-polarised) on 16 vCPUs, summing to 58 min.", "r²SCAN single point, 2 runs (60 atoms, 150 k-points, spin-polarised): 15 to 24 min each on 32 vCPUs (Intel Xeon).", "r²SCAN relaxation in a fixed cell, 19 runs (60 atoms, 3×3×3 k-mesh): from 25 s (5 steps) to 13 min (spin-polarised, 11 steps) on 16 vCPUs, summing to 47 min.", "Together these used 49 vCPU-hours.", "Its runs, timed or not, include those on the perfect crystal, but not any shared ones behind its elements' energies and its competing phases."]}}